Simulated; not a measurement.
{"formula": "K2(O2)Cl2", "space_group": "P-3m1", "property": "effective masses", "method": {"name": "r²SCAN+rVV10 without spin–orbit coupling or phonons, as the bare bands' conductivity masses, averaged over each edge's carriers at 300 K", "program": "The DFT code and BoltzTraP2 26.3.1"}, "notes": ["A carrier's mass is the harmonic mean over directions.", "The distance to the next band is the least at one k-point, among the states within 0.1 eV of the edge.", "A density-of-states mass is that of one band with both spins which would hold as many carriers.", "The moments are held in their order, which a real crystal may have lost at 300 K. Another order, even of nearly the same energy, can halve or double a heavy mass.", "Values are capped at 50 mₑ. A heavier mass is only rough, and the interpolation's noise can make it far too light.", "Coordinates of k are in the reciprocal axes of the conventional cell.", "The remaining notes are on the crystal's structure and ground state.", "Where the moments lie on non-metals, the gap in r²SCAN+rVV10 can be far narrower than a hybrid functional's.", "r²SCAN+rVV10 can choose the wrong magnetic order, or give one to a crystal that really has none."], "caution": "Some of these results are doubtful; see the notes after them.", "values": {"electron_mass_mₑ": 27, "electron_masses_by_direction_mₑ": {"in the ab plane": 19, "along c": "over 50"}, "electron_density_of_states_mass_mₑ": 21, "effective_density_of_conduction_states_at_300_K_per_cm3": 2.5e+21, "conduction_bottom_at": "near k = (0.29, 0, 0.47)", "distance_to_the_next_conduction_band_of_its_spin_eV": 0.0, "distance_to_the_conduction_bottom_of_the_other_spin_eV": 3.62, "hole_mass_mₑ": 4.1, "hole_masses_by_direction_mₑ": {"in the ab plane": 3.7, "along c": 5.3}, "hole_density_of_states_mass_mₑ": 4.9, "effective_density_of_valence_states_at_300_K_per_cm3": 2.7e+20, "valence_top_at": "M", "distance_to_the_next_valence_band_of_its_spin_eV": 0.06, "distance_to_the_valence_top_of_the_other_spin_eV": 0.08}, "structure": {"cell": {"a": 5.394, "c": 6.191}, "sites": [["K", "2d", "1/3", "2/3", 0.2501], ["Cl", "2d", "1/3", "2/3", 0.7468], ["O", "2c", 0, 0, 0.0978]], "relaxed_in": "r²SCAN+rVV10", "starting_structure": "a calculated one from the Alexandria database"}, "ground_state": {"method": "r²SCAN+rVV10", "program": "dft", "energy_above_hull_meV_per_atom": 52, "magnetic_order": "ferromagnetic", "kind_of_order_is_decided_in_this_method": false}, "notes_on_the_results": {"notes": ["Electrons, whose edge lies at a point near k = (0.29, 0, 0.47): 19.2 mₑ in the ab plane and 140 along c, with a harmonic mean of 27.0. Their density-of-states mass, that of one band with both spins which would hold as many carriers as all their valleys do, is 21.3 mₑ. At the edge's own wavevector, the next band of its spin lies 0.09 eV higher. Among the states within 0.1 eV of the edge, that vertical distance falls to zero. The other spin's edge lies about 3.62 eV higher.", "The remaining notes are on the crystal's structure and ground state.", "The crystal's relaxation began in space group P-1 with 6 atoms in the primitive cell, and ended within 0.03 Å of the higher symmetry of space group P-3m1.", "The magnetic order is undecided, since the lowest states are too close to rank with confidence.", "The gap depends on the order: in r²SCAN+rVV10 and on the same k-points, another state, with opposed spins and no net moment, has a gap that is 0.07 eV wider."], "on_the_method": {"known_error": "We have no test on magnets or on bands as narrow as its electrons' and holes', whose masses depend strongly on the functional, and whose real carriers often hop as small polarons."}}, "run_times": {"this_property": ["r²SCAN+rVV10 single point with band energies, 6 runs (6 atoms, 294 k-points, spin-polarised): from 9 s (bands at 1 k-point) to 25 s (bands at 196 k-points) on 16 vCPUs (Intel Xeon), summing to 97 s.", "BoltzTraP2, band interpolation and Boltzmann transport (6 atoms, 13 bands, 727 irreducible k-points): 20 s on 4 vCPUs (AMD EPYC).", "Together these used 27 vCPU-minutes."]}}